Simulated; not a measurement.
{"formula": "BaSn2Sb2", "space_group": "R-3m", "property": "optical response and colour of a metal", "method": {"name": "r²SCAN+rVV10", "program": "dft", "known_error": "In our tests on 21 metals, its reflectance near 633 nm missed the measured one by 4 percentage points in the median, but by 19 to 28 in copper, TiN and AuAl₂, and in an earlier test by 38 in VN."}, "notes": ["The spectrum is that of independent particles, without local fields or spin–orbit coupling. The free electrons' damping isn't calculated, but taken as 0.1 eV. The transitions between bands are smeared by 0.1 eV, and their lifetimes, which would smooth peaks and dips, are left out.", "A reflectance is a flat surface's at normal incidence, and the colour is that of its mirror reflection in daylight. They and ε are means over polarisations. The film is free-standing and has that mean ε, and the sunlight is AM1.5G. The sphere is far smaller than the wavelength, and a value for a range is a mean over photon energy."], "caution": "Some of these results are doubtful; see the notes after them.", "values": {"unscreened_plasma_energy_of_free_electrons_eV": null, "polarisation_of_plasmon_and_onset": "none, as they are those of the mean ε", "lowest_plasmon_eV": null, "interband_onset_eV": null, "reflectance_percent": {"450 nm": 58, "550 nm": 58, "633 nm": 52, "650 nm": 51}, "permittivity_at_633_nm": {"ε1": 23, "ε2": 22}, "interband_ε2": {"0.5 eV": 5.4, "0.75 eV": 11, "1 eV": 13, "1.25 eV": 14, "1.5 eV": 17, "2 eV": 23, "3 eV": 26, "5 eV": 2.7}, "colour_CIELAB": {"L*": 80, "a*": -3, "b*": -2, "C*": 3}, "sunlight_absorbed_by_an_opaque_piece_percent": 48, "daylight_through_a_10_nm_film_percent": 13, "width_of_hyperbolic_range_eV": 0.0, "absorption_of_a_small_sphere_in_water_um2_per_um3": {"400 to 700 nm": 7.1, "700 to 1350 nm": 2.1}, "mean_interband_ε2_from_800_to_2500_nm": 13}, "structure": {"cell": {"a": 4.543, "c": 28.49}, "sites": [["Ba", "3a", 0, 0, 0], ["Sn", "6c", 0, 0, 0.204], ["Sb", "6c", 0, 0, 0.4131]], "relaxed_in": "r²SCAN+rVV10", "starting_structure": "a calculated one from the Alexandria database"}, "ground_state": {"method": "r²SCAN+rVV10", "program": "dft", "energy_above_hull_meV_per_atom": 2, "magnetic_order": "none"}, "notes_on_the_results": {"notes": ["In this method it is a semimetal, whose few free carriers depend on how the Fermi level is smeared. Their plasma energy comes out about 0.3 eV (0.3 across c and 0.1 along c), which is too rough to count as a value, and the plasmon gets none either.", "Up to 8 eV, the mean ε₂ of the transitions between bands has a local peak of 34 at 2.3 eV. It is already over 1 at 0.3 eV, the lowest energy that is looked at, so no onset is given.", "At 633 nm, depending on the polarisation, it reflects 55% across c and 47% along c, a contrast of 8 points.", "The absorption of a small sphere of it in water has no strong, clear peak between 0.5 and 5 eV, but rises to 132 μm² per μm³ by 5 eV. The sphere's plasmon needs ε₁ near −3.5 and a small ε₂.", "From 2.59 eV to 3.23 eV, ε₁ is negative for one polarisation and positive for another. But to count as hyperbolic it has to be larger in size than ε₂ in both, and no such range is 0.05 eV wide. Within that stretch it comes nearest at 2.97 eV, where ε is −8.9 + 26i across c and 9.6 + 27i along c.", "The remaining notes are on the crystal's structure and ground state.", "The ground state's bands, in r²SCAN+rVV10, touch or overlap only slightly, and that functional can close a real gap."]}, "run_times": {"this_property": ["r²SCAN+rVV10 single point with independent-particle optics (5 atoms, 432 k-points, 51 empty bands, k·p interpolation between the k-points): 14 min on 4 vCPUs (AMD EPYC)."]}}